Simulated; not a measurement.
{"formula": "DyNiGe2", "space_group": "Cmcm", "property": "relaxed structure and formation energy", "method": {"name": "r²SCAN", "program": "our DFT code", "known_error": "On compounds of trivalent lanthanides with 4f in the core in our tests, it missed measured volumes by 1.5% and five formation enthalpies by 0.1 eV per atom on average. Its competing phases and elements may have used one too. Put on one zero, their energies agreed within 0.13 meV per atom in nine of ten, but about one magnetic run in fifty ended in another state."}, "notes": ["A learned potential took the relaxation's first steps, and DFT finished it. No distortion of lower symmetry was looked for, except any that an order of spins or orbitals brings, so the crystal may be unstable against one.", "The hull is built from a list of measured and predicted phases of these elements, in the same method. Most of those were relaxed by a learned potential and then loosely by DFT, which in a few left the potential's cell as it was.", "The states at the Fermi level are averaged over about 0.1 eV.", "A label such as Ge1 counts that element's sites, in the structure's order.", "Dy is calculated as trivalent, with its 4f electrons held in the core, so their moment and levels are left out. Its PAW file is pslibrary's, regenerated with an added f projector that was set by agreement with VASP."], "values": {"formation_energy_eV_per_atom": -0.748, "energy_above_hull_meV_per_atom": 0, "band_gap_eV": 0.0, "states_at_fermi_level_per_eV_per_atom": 0.38, "unenhanced_sommerfeld_coefficient_mJ_per_K2_per_mol_of_atoms": 0.9, "density_g_per_cm3": 8.72, "volume_Å3_per_atom": 17.45, "magnetic_order_without_4f_moments": "none", "dimensions_of_bonding": 3, "is_polar": false, "nearest_neighbours_Å": {"Ni–Ge": 2.28, "Dy–Ge": 3.1}, "neighbours": {"Dy": "10 Ge (6 at 3.10, 2 at 3.14 and 2 at 3.22 Å) and 4 Ni at 3.12 Å", "Ni": "5 Ge (1 at 2.28 and 4 at 2.37 Å) and 4 Dy at 3.12 Å", "Ge1": "1 Ni at 2.28 Å, 2 Ge at 2.48 Å and 6 Dy (4 at 3.10 and 2 at 3.22 Å)", "Ge2": "4 Ni at 2.37 Å, 4 Ge at 2.90 Å and 4 Dy (2 at 3.10 and 2 at 3.14 Å)"}, "shortest_distances_of_other_pairs_Å": {"Ni–Ni": 3.75}, "lowest_mixture_of_other_formulas": [{"formula": "Dy4Ni3Ge8", "space_group": "Pmm2", "share_of_atoms": 0.75, "formation_energy_eV_per_atom": -0.736, "structure_is_by_analogy": true}, {"formula": "DyNi2Ge2", "space_group": "I4/mmm", "share_of_atoms": 0.25, "formation_energy_eV_per_atom": -0.719, "structure_is_from": "the Materials Project"}], "energy_above_that_mixture_meV_per_atom": -16}, "measured": ["Measured on DyNiGe2 (Immm): volume 18.22 Å³/atom (293 K, diffraction)."], "structure": {"cell": {"a": 4.074, "b": 16.634, "c": 4.119}, "sites": [["Dy", "4c", 0, 0.1083, 0.25], ["Ni", "4c", 0, 0.3214, 0.25], ["Ge", "4c", 0, 0.4584, 0.25], ["Ge", "4c", 0, 0.749, 0.25]], "relaxed_in": "r²SCAN", "before_relaxation": {"source": "a calculated one from the Materials Project", "space_group": "Cmcm", "cell": {"a": 4.083, "b": 16.648, "c": 4.109}, "sites": [["Dy", "4c", 0, 0.1083, 0.25], ["Ni", "4c", 0, 0.3214, 0.25], ["Ge", "4c", 0, 0.4581, 0.25], ["Ge", "4c", 0, 0.7491, 0.25]]}}, "notes_on_the_results": {"notes": ["The formation energy is relative to hcp Dy (with weak ferromagnetic 5d moments in r²SCAN; another order or stacking of that metal may lie slightly lower), ferromagnetic fcc Ni and diamond Ge.", "Another structure of this formula, a measured one (COD 4310637) in space group Immm, lies 10 meV per atom above the crystal.", "The relaxed crystal is itself among the listed phases, one from the Materials Project, and the Materials Project or the COD lists a sample in its space group.", "Formation energies here have false steps from one lanthanide to the next. The energy above the hull mostly cancels these steps. These calculations overstate the lanthanides' contraction. In our r²SCAN tests against measured cells, insulators' volumes were typically 2% too large with Pr or Nd and 1 to 2% too small with Dy to Tm, against 0.5% too large with Y, La or Lu.", "No lower state came from starting with parallel or opposed spins."]}, "run_times": {"relaxation_and_ground_state": ["The learned potential PET-OMat, first guess at the structure, which DFT may not use (8 atoms): 7 s on 4 vCPUs (AMD EPYC).", "Our DFT code, r²SCAN single point, 8 runs (8 atoms): from 9 s (280 k-points, light settings) to 21 s (280 k-points, spin-polarised, light settings) on 4 vCPUs (AMD EPYC), summing to 1.9 min.", "Our DFT code, r²SCAN single point, 4 runs (16 atoms, spin-polarised, light settings): from 11 s to 19 s (both of those: 144 k-points) on 16 vCPUs (AMD EPYC), summing to 61 s.", "Our DFT code, r²SCAN relaxation, 2 runs (8 atoms): 8 s (270 k-points, 5 steps) and 13 s (576 k-points, 4 steps) on 16 vCPUs (AMD EPYC).", "Our DFT code, r²SCAN single point with band energies (8 atoms, 320 k-points, bands at 281 k-points): 11 s on 16 vCPUs (AMD EPYC).", "Together these used 33 vCPU-minutes."]}}